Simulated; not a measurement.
{"formula": "Mg2CoB6", "space_group": "Pbam", "property": "Bader charges", "method": {"name": "r²SCAN, with Bader's analysis of the density", "program": "our DFT code", "known_error": "In our tests on over 100 crystals, our DFT code's and VASP's mean charges of an element differed by 0.01 e in the median, and by about 0.3 e at most, in perchlorates, where our DFT code's match a calculation with all the electrons."}, "notes": ["Sites are numbered by element in the order of the structure's list, and are given only where an element's atoms differ by 0.05 e or more.", "A Bader charge is not an oxidation state: in a salt it's usually smaller, and in an alloy it also counts how the atoms share the space.", "Our own script averages the atoms' charges, and gives any maximum of the density on a bond between two like atoms of a non-metal or metalloid to those atoms.", "Electrons between the atoms, as in an electride, count as an atom's unless the density has a maximum there."], "values": {"mean_charges_e": {"Mg": 1.7, "Co": 0.26, "B": -0.61}, "charges_of_unlike_sites_e": {"B1": -0.61, "B2": -0.5, "B3": -0.71, "B4": -0.59, "B5": -0.61, "B6": -0.65}, "mean_basin_volumes_Å3": {"Mg": 4.8, "Co": 10.1, "B": 9.8}}, "structure": {"cell": {"a": 8.767, "b": 11.022, "c": 3.237}, "sites": [["Mg", "4g", 0.0569, 0.1306, 0], ["Mg", "4g", 0.1755, 0.4148, 0], ["Co", "4g", 0.1416, 0.6815, 0], ["B", "4h", 0.0169, 0.2887, 0.5], ["B", "4h", 0.0558, 0.5664, 0.5], ["B", "4h", 0.0961, 0.974, 0.5], ["B", "4h", 0.1308, 0.8171, 0.5], ["B", "4h", 0.2063, 0.2375, 0.5], ["B", "4h", 0.2479, 0.0808, 0.5]], "relaxed_in": "r²SCAN", "starting_structure": "a calculated one from the Open Quantum Materials Database"}, "ground_state": {"method": "r²SCAN", "program": "our DFT code", "energy_above_hull_meV_per_atom": 0, "magnetic_order": "none"}, "run_times": {"this_property": ["Our DFT code, r²SCAN single point with Bader charges (36 atoms, 264 k-points): 27 s on 16 vCPUs (AMD EPYC)."]}}